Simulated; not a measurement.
{"material": "amorphous Sn₇₀Ga₁₈W₁₂ oxide", "family": "amorphous oxide semiconductors", "design": {"base": "Sn", "second": "Ga", "second_percent": 18, "third": "W", "third_percent": 12, "fourth": null, "fourth_percent": 0}, "nominal_atomic_percent": {"Ga": 5.94, "O": 67.0, "Sn": 23.1, "W": 3.96}, "method": "One cell of this glass, which learned potentials quenched from the melt and DFT then relaxed. One cell's values scatter about the glass's. Springs kept the hot anions from pairing. So fast a quench leaves more disorder than a real glass has, and the composition may really crystallise or unmix. VASP then calculated the cells in r²SCAN+rVV10 at one k-point, without spin. A cell counts as relaxed if no force is over 0.15 eV/Å. A learned potential proposes how the ions follow a strain or a field, and directions in which it slides are pinned. That can leave one cell's modulus a fifth too high. The moduli are Voigt's averages, an upper bound. Neighbours are counted within 1.32 times the cation's usual distance to its three nearest anions, and their means are over the cations. The mean bond length averages each kind of bond's median. The formation energy is from the elements' crystals and molecules, whose runs had their own cutoff and k-meshes, with no correction. The electrons' responses are plain r²SCAN's. ε∞ is from our DFT code, by perturbation theory on a 3×3×3 mesh, with the cells as VASP had relaxed them. The ions' part of κ is VASP's, with Born charges from a finite field at one k-point. The spectrum is VASP's, of independent electrons on a 3×3×3 mesh, with the empty bands raised by HSE06's shift. Tauc's line is fitted where α is 30,000 to 200,000 per cm, and no gap is given where it ends well below the cells' lowest transitions. The index is at 633 nm, from our DFT code's ε∞, with that spectrum's dispersion.", "check_against_measurements": {"summary": "Against measurements on dense films and bulk glasses of oxides and oxynitrides, this method's mean error, and its root-mean-square error in a change, were: density 1% low and 5% (45 cases); Young's modulus 18% low and 21% (29 cases); index 1% high and 3% (34 cases); dielectric constant κ 3% low and 37% (76 cases); Tauc gap 13% low and 23% (31 cases, and 1 with no value). Over amorphous materials of all sorts, they were 1% high and 2% for 50 bond lengths, and 1% high and 13% for 53 coordination numbers. No formation energy or thermal conductivity was compared. Those cases had ε∞ from VASP's finite field at one k-point, so the index and κ with our DFT code's ε∞ haven't been compared with measurements.", "properties": {"density": {"bar": "met", "least_change_taken_as_resolved": "12%"}, "Young's modulus": {"bar": "missed, with an error in a change of 21% (23% among films), against a bar of 11% and 64% for predicting no change", "least_change_taken_as_resolved": "26%"}, "refractive index": {"bar": "missed, with an error in a change of 4.1% among films, against a bar of 3.5% and 19% for predicting no change", "least_change_taken_as_resolved": "7%"}, "dielectric constant κ": {"bar": "missed, with an error in a change of 37% (45% among films), against a bar of 15% and 90% for predicting no change", "least_change_taken_as_resolved": "57%"}, "mean bond length": {"bar": "missed, with an error in a change of 2.7% among films, against a bar of 2% and 22% for predicting no change", "least_change_taken_as_resolved": "4%"}, "mean coordination number": {"bar": "missed, with an error in a change of 13% (15% among films), against a bar of 10% and 69% for predicting no change", "least_change_taken_as_resolved": "17%"}}}, "atoms_in_the_cell": {"Ga": 6, "O": 67, "Sn": 23, "W": 4}, "density_g_per_cm3": 6.511, "youngs_modulus_gpa": 126.412, "mean_coordination": 5.758, "mean_bond_length_angstrom": 2.027, "formation_energy_ev_per_atom": -1.826, "static_dielectric_constant": 14.44, "refractive_index": 2.103, "tauc_gap_ev": 3.053, "bulk_modulus_gpa": 108.168, "shear_modulus_gpa": 48.425, "electronic_dielectric_constant": 4.225, "hse06_gap_between_levels_at_gamma_ev": 2.693, "failures": [], "structure_from_the_learned_potential": {"cubic_cell_side_angstrom": 10.837, "positions_angstrom": {"Ga": [[1.303, 5.618, 1.674], [6.806, 6.836, 10.719], [8.757, 9.625, 10.189], [1.291, 9.366, 10.025], [2.41, 8.913, 6.679], [1.781, 2.983, 3.387]], "O": [[9.365, 9.503, 6.898], [3.94, 7.399, 3.023], [4.711, 3.414, 1.51], [2.083, 5.454, 3.611], [3.151, 6.057, 0.896], [4.297, 2.042, 6.891], [3.218, 3.106, 4.712], [8.737, 0.348, 0.497], [8.779, 7.646, 2.769], [0.304, 3.404, 4.43], [7.329, 1.754, 8.554], [7.784, 10.382, 3.065], [6.054, 8.566, 4.288], [1.154, 5.228, 8.491], [1.896, 1.16, 3.694], [8.599, 6.161, 10.544], [5.934, 5.175, 10.432], [9.377, 1.29, 6.423], [0.711, 9.391, 5.603], [7.847, 8.496, 0.53], [0.905, 0.31, 10.788], [3.496, 5.508, 6.167], [8.451, 4.367, 8.418], [6.752, 7.01, 8.215], [6.71, 0.12, 5.925], [0.885, 7.519, 1.988], [10.727, 6.978, 4.662], [4.786, 0.624, 3.792], [6.153, 2.944, 4.679], [2.859, 1.005, 9.056], [2.501, 9.535, 3.189], [5.94, 7.082, 1.574], [5.076, 9.695, 1.897], [10.248, 5.444, 2.33], [3.791, 7.972, 7.579], [4.999, 5.148, 4.16], [10.472, 3.082, 10.011], [6.218, 4.431, 7.197], [10.365, 8.698, 10.458], [8.72, 4.312, 5.392], [10.583, 3.618, 7.116], [4.879, 3.021, 9.276], [1.41, 9.763, 8.163], [7.685, 3.118, 10.833], [6.613, 1.857, 2.315], [0.325, 5.896, 0.031], [9.592, 6.498, 7.85], [1.319, 7.343, 7.014], [7.578, 5.085, 2.776], [8.815, 1.811, 3.964], [5.064, 10.483, 8.002], [1.204, 1.436, 6.388], [2.988, 1.339, 1.271], [2.617, 9.327, 0.554], [0.15, 1.723, 1.88], [3.862, 5.514, 8.898], [2.07, 7.533, 9.615], [7.369, 9.632, 8.863], [2.785, 7.814, 5.055], [1.713, 3.774, 1.757], [9.593, 0.296, 8.833], [8.33, 6.907, 5.522], [5.227, 0.718, 10.469], [5.23, 7.976, 10.197], [10.761, 9.986, 2.697], [3.489, 10.186, 5.77], [2.458, 3.516, 10.062]], "Sn": [[8.885, 1.839, 9.998], [7.896, 0.126, 7.446], [4.759, 3.823, 5.935], [1.277, 2.383, 0.227], [9.829, 7.159, 1.009], [4.915, 1.01, 1.6], [4.332, 9.435, 4.011], [10.115, 5.11, 9.372], [6.983, 8.585, 2.477], [2.962, 1.241, 5.433], [1.648, 10.824, 1.888], [9.382, 0.636, 2.421], [0.084, 0.013, 7.129], [5.561, 8.568, 8.365], [6.712, 3.756, 9.216], [10.216, 7.743, 6.441], [4.043, 7.93, 0.994], [7.786, 5.768, 7.056], [0.879, 8.471, 3.752], [9.045, 5.892, 3.839], [4.006, 4.503, 10.732], [6.875, 1.057, 4.229], [6.132, 3.864, 2.825]], "W": [[9.952, 2.966, 5.672], [3.455, 6.214, 4.366], [4.526, 1.189, 8.832], [2.445, 6.431, 8.303]]}}, "structure_relaxed_by_dft": {"cubic_cell_side_angstrom": 10.812, "positions_angstrom": {"Ga": [[1.308, 5.6, 1.639], [6.802, 6.82, 10.703], [8.749, 9.605, 10.17], [1.308, 9.307, 9.989], [2.382, 8.905, 6.658], [1.796, 3.011, 3.374]], "O": [[9.323, 9.474, 6.914], [3.907, 7.399, 3.02], [4.676, 3.392, 1.535], [2.103, 5.395, 3.573], [3.147, 6.036, 0.89], [4.288, 2.026, 6.888], [3.223, 3.105, 4.706], [8.701, 0.346, 0.519], [8.777, 7.631, 2.769], [0.312, 3.422, 4.422], [7.272, 1.738, 8.547], [7.769, 10.37, 3.088], [6.029, 8.532, 4.292], [1.177, 5.203, 8.437], [1.883, 1.171, 3.672], [8.581, 6.127, 10.514], [5.91, 5.16, 10.45], [9.348, 1.287, 6.428], [0.668, 9.413, 5.574], [7.831, 8.474, 0.542], [0.895, 0.293, 10.751], [3.433, 5.508, 6.189], [8.43, 4.321, 8.402], [6.75, 6.961, 8.186], [6.696, 0.119, 5.904], [0.893, 7.504, 1.977], [10.703, 6.937, 4.661], [4.775, 0.673, 3.79], [6.133, 2.965, 4.686], [2.896, 0.965, 9.079], [2.5, 9.524, 3.193], [5.917, 7.07, 1.588], [5.083, 9.702, 1.898], [10.228, 5.409, 2.308], [3.809, 7.94, 7.49], [4.991, 5.173, 4.194], [10.44, 3.068, 9.975], [6.192, 4.415, 7.185], [10.352, 8.661, 10.425], [8.702, 4.319, 5.393], [10.547, 3.6, 7.122], [4.866, 3.01, 9.28], [1.422, 9.785, 8.143], [7.648, 3.11, 0.03], [6.63, 1.884, 2.317], [0.338, 5.879, 0.001], [9.563, 6.454, 7.819], [1.261, 7.372, 7.044], [7.561, 5.096, 2.773], [8.821, 1.831, 3.988], [5.077, 10.434, 7.976], [1.197, 1.442, 6.386], [2.985, 1.324, 1.249], [2.62, 9.299, 0.556], [0.116, 1.741, 1.85], [3.875, 5.483, 8.871], [2.131, 7.523, 9.544], [7.356, 9.575, 8.847], [2.635, 7.755, 5.037], [1.727, 3.754, 1.715], [9.564, 0.298, 8.838], [8.289, 6.906, 5.501], [5.277, 0.713, 10.454], [5.226, 7.964, 10.165], [10.729, 9.961, 2.682], [3.482, 10.149, 5.735], [2.432, 3.495, 9.999]], "Sn": [[8.845, 1.838, 10.0], [7.854, 0.119, 7.447], [4.723, 3.827, 5.945], [1.272, 2.357, 0.207], [9.812, 7.126, 0.994], [4.921, 1.06, 1.587], [4.349, 9.466, 3.967], [10.115, 5.076, 9.316], [6.982, 8.567, 2.484], [2.946, 1.235, 5.418], [1.647, 10.788, 1.874], [9.363, 0.646, 2.433], [0.065, 0.019, 7.12], [5.556, 8.514, 8.32], [6.692, 3.765, 9.22], [10.16, 7.727, 6.422], [4.037, 7.903, 0.981], [7.778, 5.714, 7.016], [0.873, 8.449, 3.745], [9.042, 5.873, 3.828], [3.973, 4.475, 10.697], [6.867, 1.093, 4.234], [6.107, 3.889, 2.829]], "W": [[9.935, 2.952, 5.657], [3.425, 6.223, 4.357], [4.558, 1.176, 8.811], [2.477, 6.395, 8.217]]}}, "run_times": ["r²SCAN response to a field in our DFT code, 4 runs (100 atoms): 31 to 38 s each on one H100."]}